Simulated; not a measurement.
{"formula": "PuAsN", "space_group": "Cmcm", "property": "band gap", "method": {"name": "HSE06, without phonons or spin–orbit coupling", "program": "dft", "known_error": "In our tests HSE06 left no gap in two magnets that are measured to have one of about 1 eV or more."}, "notes": ["The calculation keeps the crystal's symmetry, so it could miss a gap that needs orbitals or charges to order, or atoms to pair.", "The remaining notes are on the crystal's structure and ground state.", "A partly filled 5f shell has several states in r²SCAN, and a calculation can end in one that is up to 0.1 eV per atom above the lowest, with another gap and another ranking of the magnetic orders. In our tests, r²SCAN's volumes for metals with moments on plutonium ran from 6% too small to 10% too large.", "The ground state's moments on plutonium are the spins alone, without the orbital moments that spin–orbit coupling brings. The real moments on plutonium, and their order, may be quite different, and in many such metals they vanish.", "DFT can miss strong correlation in the 5f bands of plutonium, so the real states at the Fermi level may be quite different.", "r²SCAN can give a metal moments that are too large, or that the real one lacks, and can choose the wrong order."], "caution": "The crystal's structure or ground state is in some doubt; see the notes after the results.", "structure": {"cell": {"a": 4.089, "b": 13.85, "c": 3.809}, "sites": [["Pu", "4c", 0, 0.1708, 0.25], ["As", "4c", 0, 0.4422, 0.25], ["N", "4c", 0, 0.7412, 0.25]], "relaxed_in": "r²SCAN", "starting_structure": "a calculated one from the Alexandria database"}, "values": {"band_gap_eV": 0.0}, "ground_state": {"method": "r²SCAN", "program": "dft", "energy_above_hull_meV_per_atom": 70, "band_gap_eV": 0.0, "band_gap_with_spin_orbit_eV": 0.0, "magnetic_order": "ferromagnetic", "kind_of_order_is_decided_in_this_method": false}, "notes_on_the_results": {"notes": ["Neither spin has a gap at the Fermi level in HSE06.", "The remaining notes are on the crystal's structure and ground state.", "The crystal lies 70 meV per atom above another structure of this formula, one built by analogy with a form of CeAsN, in space group Imm2.", "The magnetic order is undecided, since an order that lay near or below parallel spins in rougher runs has no final run on this structure.", "A distortion to a lower symmetry strains the crystal by up to 0.6% and shifts atoms by up to 0.07 Å, which is averaged out in the structure that is given."]}, "run_times": {"this_property": ["HSE06 single point with band energies, 2 runs (12 atoms, 72 k-points, bands at 10 k-points, spin-polarised): 51 to 90 min each on 16 vCPUs (Intel Xeon).", "PBEsol+U single point, 3 runs (12 atoms, 12 k-points, spin-polarised): 24 s to 2.5 min each on 4 vCPUs (Intel Xeon), summing to 3.6 min.", "PBEsol+U search for the lowest filling of the orbitals (12 atoms, 12 k-points, spin-polarised, light settings): 3.7 min on 4 vCPUs (Intel Xeon).", "Together these used 38 vCPU-hours."]}}